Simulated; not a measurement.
{"material": "amorphous Ge₄₈Te₃₇S₁₅", "nominal_atomic_percent": {"Ge": 48.0, "S": 15.0, "Te": 37.0}, "how_its_cells_were_made": "A learned potential (a NEP) cooled 6 melts of about 100 atoms (starting temperature 1200 K) at 0.7 K/ps, under 0.3 GPa, and another, PET-MAD, annealed them. VASP, in r²SCAN+rVV10 without spin, then relaxed each glass's atoms and volume at 0 K. The melts were cooled under a load, which was chosen to bring six trial glasses near their measured densities. So fast a quench leaves more disorder than a real glass has, and the composition may really crystallise or unmix.", "cell": "Number 6 of 6. One cell's values scatter about the glass's.", "atoms_in_the_cell": {"Ge": 48, "S": 15, "Te": 37}, "structure": {"method": "A learned potential's quench, last relaxed in r²SCAN+rVV10 by our DFT code.", "cubic_cell_side_angstrom": 14.158, "positions_angstrom": {"Ge": [[2.67, 9.53, 10.17], [1.59, 10.2, 4.91], [0.01, 8.17, 5.33], [8.36, 5.15, 1.84], [7.01, 8.55, 1.61], [6.58, 1.39, 5.81], [9.6, 13.43, 4.26], [8.45, 9.45, 10.12], [6.37, 6.88, 4.8], [13.09, 13.16, 6.94], [14.01, 0.92, 13.92], [4.87, 5.63, 9.46], [0.96, 9.9, 13.5], [8.24, 2.89, 4.49], [1.92, 1.93, 7.89], [6.69, 13.23, 0.99], [8.48, 7.42, 8.53], [2.22, 3.52, 4.19], [6.15, 2.43, 7.99], [13.26, 4.51, 13.25], [10.18, 12.08, 0.67], [4.17, 1.72, 9.27], [12.82, 9.98, 8.93], [10.1, 3.48, 8.09], [2.22, 3.23, 12.01], [3.42, 11.57, 1.97], [4.98, 12.13, 7.88], [11.35, 6.24, 5.58], [4.01, 8.72, 7.51], [6.72, 1.16, 12.27], [3.93, 7.18, 1.95], [13.51, 2.31, 6.37], [3.41, 13.05, 12.65], [4.42, 0.62, 4.76], [2.5, 6.01, 3.75], [10.21, 10.06, 5.29], [13.9, 6.49, 11.44], [0.25, 11.79, 0.65], [12.27, 3.77, 9.47], [11.47, 11.45, 10.51], [2.96, 8.59, 0.03], [5.95, 8.2, 12.16], [12.75, 5.32, 3.46], [11.16, 10.61, 12.92], [9.6, 1.5, 0.57], [13.19, 11.77, 2.81], [9.77, 13.87, 8.15], [6.06, 2.64, 1.29]], "S": [[14.11, 11.18, 7.57], [3.56, 10.44, 5.97], [5.87, 4.59, 7.62], [6.71, 4.1, 3.24], [5.09, 0.53, 13.84], [3.02, 3.25, 6.24], [7.53, 0.95, 2.17], [9.43, 11.43, 9.56], [13.18, 12.94, 13.34], [10.95, 12.23, 5.92], [2.08, 9.91, 2.64], [2.09, 13.12, 0.93], [5.24, 8.56, 3.25], [0.46, 6.89, 3.18], [1.53, 11.01, 11.64]], "Te": [[8.61, 11.32, 2.65], [5.23, 12.49, 3.61], [5.95, 10.2, 10.31], [7.19, 6.19, 10.76], [8.8, 13.44, 13.0], [10.85, 1.62, 6.3], [11.57, 13.82, 2.26], [8.91, 5.01, 6.22], [0.75, 12.73, 4.52], [11.35, 5.94, 10.71], [0.46, 8.1, 9.21], [5.03, 13.59, 10.21], [4.76, 3.43, 11.29], [1.48, 0.75, 11.65], [2.98, 13.76, 6.78], [8.37, 1.98, 9.47], [10.31, 3.35, 2.82], [12.88, 8.61, 13.27], [8.77, 7.39, 3.51], [1.17, 4.52, 10.01], [1.64, 4.08, 0.23], [2.58, 6.78, 6.24], [13.18, 4.93, 7.09], [12.15, 13.82, 9.71], [7.25, 13.11, 6.51], [12.19, 9.45, 3.4], [6.69, 8.75, 6.77], [3.36, 1.76, 2.67], [5.81, 6.13, 0.49], [9.17, 8.9, 12.64], [4.87, 10.46, 0.02], [11.7, 5.52, 1.02], [8.08, 3.31, 13.45], [11.18, 8.57, 7.43], [13.88, 2.83, 3.67], [11.92, 2.21, 12.79], [3.31, 7.37, 11.84]]}}, "density": {"method": "The volume that VASP's r²SCAN+rVV10 gave after the learned potential's quench.", "known_error": "It was about 4% under the measured density in 32 chalcogenide glasses and films.", "g_per_cm3": 5.08}, "thermal_conductivity": {"method": "Calculated by the harmonic theory of Allen and Feldman, in r²SCAN+rVV10 without spin, by our plane-wave PAW DFT code. That relaxed the cell's atoms again at its volume, to 0.003 eV/Å, and found its force constants by perturbation theory, at 300 eV and Γ. They were interpolated to 4×4×4 wavevectors. The long-ranged forces of the Born charges are left out in this cell, where the filled and empty levels at that k-point, which may be a defect's, lie within 0.5 eV, and the levels there are smeared by 0.05 eV. A mode's diffusivity sums its couplings to the others by the heat flux, and we gave that sum's delta function a Gaussian's standard deviation of 0.39 meV, which is four spacings of the lower half of the modes. The modes have Bose–Einstein statistics, and the structure is frozen at every temperature. Anharmonicity, the long free paths of sound waves, any electrons' heat and a film's interfaces are left out.", "known_error": "It usually reads low, and it failed its check on changes. For about 35 chalcogenide glasses and films at room temperature, it gave a median of about 0.75 of the measured value, and 0.6 to 1.15 for eight in ten. Most bulk selenides read about 0.7, as did Ge₂Sb₂Te₅, the best-measured film, while one laboratory's films and two Te-rich glasses mostly read high. It followed the changes among bulk Ge–Ga–Se glasses, but among like tellurides it did worse than assuming none. Other temperatures are unchecked, and many such glasses soften or crystallise below 600 K.", "at_300_k_w_per_m_k": 0.184, "along_x_y_and_z_at_300_k_w_per_m_k": [0.197, 0.179, 0.176], "by_temperature_w_per_m_k": {"100 K": 0.167, "150 K": 0.177, "200 K": 0.181, "250 K": 0.183, "300 K": 0.184, "400 K": 0.185, "500 K": 0.186, "600 K": 0.186}}, "run_times": ["r²SCAN+rVV10 relaxation, perturbation theory and Allen–Feldman sums in our DFT code (100 atoms): 873 s on 16 vCPUs (AMD EPYC)."]}